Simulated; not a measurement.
{"formula": "K2NaFeF6", "space_group": "Fm-3m", "property": "band gap", "method": {"name": "HSE06, without phonons or spin–orbit coupling", "program": "dft", "known_error": "In our tests on 44 magnetic insulators of 3d metals, HSE06 missed the measured gap, mostly an edge of absorption, by 0.7 eV on average, and was usually too wide."}, "notes": ["Whether the gap is direct is judged in the zone of the magnetic cell, which is twice as large as the crystal's primitive cell and folds its bands.", "Excitations within a partly filled d shell can absorb light far below this gap.", "The remaining notes are on the crystal's structure and ground state.", "r²SCAN+U can choose the wrong magnetic order, or give one to a crystal that really has none."], "values": {"band_gap_eV": 5.3, "gap_type": "direct", "least_direct_gap_eV": 5.3, "sizes_of_the_largest_moments_within_atomic_spheres_μB": {"Fe": 4.12}}, "structure": {"cell": {"a": 8.293}, "sites": [["K", "8c", 0.25, 0.25, 0.25], ["Na", "4a", 0, 0, 0], ["Fe", "4b", 0.5, 0.5, 0.5], ["F", "24e", 0.2666, 0, 0]], "relaxed_in": "r²SCAN+U (U = 2.5 eV on Fe)", "starting_structure": "a calculated one from the Materials Project"}, "ground_state": {"method": "r²SCAN+U", "program": "dft", "energy_above_hull_meV_per_atom": 0, "band_gap_eV": 3.95, "magnetic_order": "antiferromagnetic"}, "run_times": {"this_property": ["HSE06 single point (20 atoms, 32 k-points, spin-polarised): 26 s on 16 vCPUs (AMD EPYC)."]}}